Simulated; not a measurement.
{"formula": "HfTi3Ga2", "space_group": "Pmc2_1", "property": "magnetic ground state among collinear orders", "method": {"name": "r²SCAN", "program": "dft", "known_error": "On metals with no moment on V to Ni or in an f shell in our tests, it told rightly whether a magnet has a net moment or is an antiferromagnet in 4 of 7, gave moments to 7 of 18 that have no magnetic order, and made weak magnets' moments several times too large. Its competing phases and elements may have used any of our builds. Put on one zero, their energies agreed within 0.13 meV per atom in nine of ten, but about one magnetic run in fifty ended in another state."}, "notes": ["The moments are spins alone, and a site's is that within a sphere whose radius is about 0.4 of its atom's shortest bond.", "A label such as Ti2 counts that element's sites, in the structure's order.", "The values with spin–orbit coupling rest on a further run, with no atom moved and the spins started along c. All the others leave it out.", "r²SCAN can give a metal moments that are too large, or that the real one lacks, and can choose the wrong order."], "caution": "Some of these results are doubtful; see the notes after them.", "values": {"magnetic_order": "antiferromagnetic", "kind_of_order_is_decided_in_this_method": true, "net_moment_μB_per_formula_unit": 0.0, "site_moments_μB": {"Ti2": [1.04, -1.04], "Ti3": [0.96, -0.96], "Ga2": [0.07, -0.07]}, "with_spin_orbit": {"sizes_of_spin_moments_μB": {"Ti": {"from": 0.0, "to": 1.04}}}, "without_it_on_the_same_k_points": {"sizes_of_spin_moments_μB": {"Ti": {"from": 0.0, "to": 1.04}}}, "list_of_orders": [{"order": "the ground state's order (spins opposed in all of the Ti2–Ti2 pairs at 3.44 Å, all of the Ti2–Ti3 pairs at 3.50 Å and none at 3.70 Å)", "energy_meV_per_magnetic_atom": -44}, {"order": "spins opposed in half of the Ti1–Ti2 pairs at 2.74 Å, half of the Ti1–Ti3 pairs at 3.08 Å, all of the Ti2–Ti2 pairs at 3.44 Å, none of the Ti2–Ti3 pairs at 3.50 Å and none at 3.70 Å", "energy_meV_per_magnetic_atom": -14.9}, {"order": "spins opposed in all of the Ti2–Ti2 pairs at 3.44 Å, none of the Ti2–Ti3 pairs at 3.50 Å and none at 3.70 Å (0.5 to 1.0 μB on only 2/3 of the Ti)", "energy_meV_per_magnetic_atom": -13.4}, {"order": "parallel spins", "energy_meV_per_magnetic_atom": 0}, {"order": "spins opposed in all of the Ti1–Ti2 pairs at 2.74 Å, all of the Ti1–Ti3 pairs at 3.08 Å, none of the Ti2–Ti2 pairs at 3.44 Å, none of the Ti2–Ti3 pairs at 3.50 Å and all at 3.70 Å (0.4 μB on Ti)", "energy_meV_per_magnetic_atom": 50}]}, "structure": {"cell": {"a": 3.388, "b": 8.528, "c": 7.287}, "sites": [["Hf", "2a", 0, 0.0895, 0], ["Ti", "2a", 0, 0.3337, 0.4342], ["Ti", "2b", 0.5, 0.1726, 0.6697], ["Ti", "2b", 0.5, 0.4148, 0.1009], ["Ga", "2a", 0, 0.3843, 0.803], ["Ga", "2b", 0.5, 0.1224, 0.3021]], "relaxed_in": "r²SCAN", "starting_structure": "a calculated one from the Alexandria database"}, "ground_state": {"method": "r²SCAN", "program": "dft", "energy_above_hull_meV_per_atom": 67}, "notes_on_the_results": {"notes": ["By their coarse meshes of k-points, the list's energies can be several meV off.", "Spins are opposed in all of the Ti2–Ti2 pairs at 3.39 Å and in all of the Ti3–Ti3 pairs at 3.39 Å.", "This is the lowest state found from 46 collinear starts. The list's distances and energies, per magnetic atom, are from rougher runs with fewer k-points, on the structure relaxed from parallel spins. With the two compared states relaxed and with the full k-points, this state lies 63 meV per magnetic atom below parallel spins. The list leaves out further states, from −10.0 up. The atoms that count as magnetic here are 2/3 of the Ti."]}}